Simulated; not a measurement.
{"formula": "TiBe12", "space_group": "I4/mmm", "property": "relaxed structure and ground state", "method": {"name": "OFR2", "program": "VASP 6.6.1", "in_general": "The crystal is relaxed with density functional theory in VASP, a plane-wave PAW code, using OFR2, a meta-GGA functional that takes the density's Laplacian in place of the orbitals' kinetic energy, with spin. DFT starts from a learned potential's guess (PET-MAD or PET-OMat) where that lies near the starting structure, and from the starting structure too where the guess goes far. A few collinear magnetic orders are tried wherever a moment survives, and the relaxation keeps the starting symmetry unless such an order lowers it. All this is at 0 K, for perfectly ordered crystals, without zero-point energy, spin–orbit coupling, a Hubbard U or long-range dispersion forces. VASP gives the energies, forces and stresses, and our own optimiser moves the atoms and the cell, with the stress corrected for the finite cutoff. In our tests 14 of 17 magnets with up to four atoms gave a result, for 4 to 38 core-hours each, and most larger ones hadn't after three hours on 16 CPUs. Its stress missed its energy's slope by enough to move the volumes of elemental H, Mn and Fe by 4 to 5%, and its forces on Zr were noisy by up to 0.08 eV/Å. Two elements that it doesn't take here converged in it to energies that seem too low by over 0.1 eV per atom, and a compound could do the same.", "caveats": ["In our tests this functional took one or more elements, which it isn't run on, to energies that seem too low by over 0.1 eV per atom. A compound could do the same."]}, "structure": {"cell": {"a": 7.322, "c": 4.161}, "sites": [["Ti", "2a", 0, 0, 0], ["Be", "8f", 0.25, 0.25, 0.25], ["Be", "8i", 0.351, 0, 0], ["Be", "8j", 0.2837, 0.5, 0]], "relaxed_in": "OFR2", "starting_structure": "a calculated one from the Materials Project", "before_relaxation": {"space_group": "I4/mmm", "cell": {"a": 7.325, "c": 4.164}, "sites": [["Ti", "2a", 0, 0, 0], ["Be", "8f", 0.25, 0.25, 0.25], ["Be", "8i", 0.3508, 0, 0], ["Be", "8j", 0.2829, 0.5, 0]]}}, "values": {"volume_Å3_per_atom": 8.58, "density_g_per_cm3": 2.32, "formation_energy_eV_per_atom": -0.152, "band_gap_eV": 0.0, "magnetic_order": "none"}, "notes_on_the_results": {"notes": ["Relaxed TiBe₁₂: space group I4/mmm, 13 atoms in the primitive cell, 8.58 Å³ per atom, 2.32 g/cm³", "Neighbours: Ti has 20 Be (4 at 2.57, 8 at 2.61 and 8 at 2.79 Å). Be1 has 10 Be (2 at 2.08, 4 at 2.12 and 4 at 2.23 Å) and 2 Ti at 2.79 Å [icosahedron]. Be2 has 13 Be at 2.18 to 2.59 Å and 1 Ti at 2.57 Å. Be3 has 10 Be at 2.12 to 2.35 Å and 2 Ti at 2.61 Å [distorted icosahedron].", "Formation energy: −0.152 eV per atom, from hcp Ti (space group P6_3/mmc) and hcp Be (space group P6_3/mmc).", "Magnetism: no moments survive from a start with parallel spins.", "Band gap (OFR2): none, so it is a metal. The density of states at the Fermi level, averaged over about 0.1 eV, is 0.23 per eV per atom."]}, "run_times": {"this_calculation": ["VASP, OFR2 single point, 2 runs (13 atoms): 89 s (45 k-points, spin-polarised, light settings) and 1.9 min (384 k-points) on 4 vCPUs (AMD EPYC).", "The learned potential PET-OMat, finite-difference Hessian to precondition DFT's relaxation, 2 runs (13 atoms): 8 to 12 s each on 4 vCPUs.", "VASP, OFR2 relaxation, 2 runs (13 atoms): 84 s (160 k-points, 4 steps) and 2.1 min (384 k-points, 3 steps) on 16 vCPUs.", "VASP, OFR2 single point with band energies (13 atoms, 384 k-points, bands at 129 k-points): 84 s on 16 vCPUs (AMD EPYC).", "Together these used 94 vCPU-minutes."]}}